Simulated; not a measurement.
{"formula": "BiScS3", "space_group": "P2_1/m", "property": "point defect", "of": {"defect": "interstitial S"}, "method": {"name": "r²SCAN+rVV10 supercell at one k-point, searched from several starting structures in PBEsol, corrected for its size, and set against HSE06's band edges", "program": "VASP 6.6.1, with our DFT code for the band edges and the permittivity, and pydefect 0.10.1 for the correction"}, "notes": ["Charges from +4 to −2 were calculated, in a supercell of 50 atoms whose images lie 10.0 Å apart. There, at one mean-value k-point, away from Γ, VASP relaxed 23 defect structures with PBEsol, and then, with r²SCAN+rVV10, the best at each charge that the defect held. A relaxation stops, often at its first step in the second functional, once it is predicted to gain under 4 meV more in the first or 8 meV in the second, and that gain is counted. One that runs out of steps may have up to 50 meV left. The size correction (after Kumagai and Oba) uses a static permittivity of 13 to 47 by axis.", "The remaining notes are on the crystal's structure and ground state.", "Without spin–orbit coupling, the gap in r²SCAN+rVV10 of a compound of Pb, Bi or Po can be far wider than the real one, as it is in PbTe and Bi₂Te₃.", "With spin–orbit coupling a gap in r²SCAN+rVV10 is usually too narrow, so it needn't be nearer the real one than the gap without."], "caution": "Some of these results are doubtful; see the notes after them.", "structure": {"cell": {"a": 6.365, "b": 3.831, "c": 10.6, "beta": 103.85}, "sites": [["Bi", "2e", 0.1316, 0.25, 0.1599], ["Sc", "2e", 0.2622, 0.25, 0.5174], ["S", "2e", 0.5184, 0.25, 0.3557], ["S", "2e", 0.7262, 0.25, 0.9698], ["S", "2e", 0.9536, 0.25, 0.6301]], "relaxed_in": "r²SCAN+rVV10", "starting_structure": "a calculated one from the Alexandria database"}, "values": {"host_band_gap_eV": 1.81, "stable_charges": [2, 0, -2], "further_charges_may_be_stable": true, "transition_levels": [{"charges": "+2/0", "above_valence_band_eV": 0.49, "below_conduction_band_eV": 1.33}, {"charges": "0/-2", "above_valence_band_eV": 1.28, "below_conduction_band_eV": 0.53}], "formation_energy_with_fermi_level_at_valence_band_top_eV": {"+4": -0.13, "+3": 0.01, "+2": -0.23, "+1": 0.99, "0": 0.75, "-2": 3.32}, "formation_energy_with_fermi_level_in_mid_gap_eV": 0.75, "growth_for_these_energies": {"favours_the_defect": "most", "chemical_potentials_from_elements_at_0_K_eV": {"S": 0.0}, "in_equilibrium_with": ["the phases into which the crystal would decompose, in its place", "elemental S"]}, "opposite_growth": {"chemical_potentials_from_elements_at_0_K_eV": {"S": -0.76}, "in_equilibrium_with": ["the phases into which the crystal would decompose, in its place", "elemental Bi", "solid Bi₂S₃ from the Materials Project"], "adds_to_formation_energy_eV": 0.76}}, "ground_state": {"method": "r²SCAN+rVV10", "program": "our DFT code", "energy_above_hull_meV_per_atom": 50, "magnetic_order": "none"}, "notes_on_the_results": {"notes": ["Aligned by the mean electrostatic potential, HSE06's valence-band top lies 0.22 eV below r²SCAN+rVV10's, and its conduction-band bottom 0.24 eV above r²SCAN+rVV10's, whose gap is 1.35 eV with the supercell's settings. These values leave out spin–orbit coupling, which narrows the ground state's gap by 0.29 eV. Unless it is said below, a deep level stays put while those edges move, so its depth changes by that edge's shift.", "The level (+2/0) takes more than one electron at once (negative U), and there the charge +1 lies 0.72 eV higher. The level (0/−2) takes more than one electron at once, and there the charge −1 lies at most 0.53 eV higher (which is what a free electron adds to the charge of 0), so the size of any negative U isn't known.", "At a charge of −2, it has 1 Sc at 2.66 Å, 2 Bi at 2.73 Å and 5 S at 2.91 to 3.25 Å. At a charge of 0, it has 1 S at 2.07 Å. At a charge of +2, it has 2 S at 2.04 to 2.06 Å.", "At a charge of +4 it or the atoms near it can rearrange, but the best such structure that was found misses being stable by 0.10 eV where it comes nearest: it has 3 S at 2.02 to 2.21 Å, and one Bi atom has moved 2.3 Å away from it.", "These energies put the crystal 50 meV per atom above its competing phases of other formulas, so it is taken as level with them, which narrows the chemical potentials' range or fixes them.", "With the Fermi level less than 0.11 eV above the valence-band top, or less than 0.16 eV below the conduction-band bottom, its energy is below zero, so it would form until it had pushed the Fermi level back.", "The size correction reaches 1.5 eV, so the energy at a charge of +4 is less sure. Only its likeliest places were calculated, so a lower one may have been missed. Only the nearest neighbours are listed, so longer bonds may be left out."], "on_the_method": {"known_error": "This sort of defect wasn't checked systematically, but donors' levels deeper than 0.1 eV were 0.4 eV from measured ones on average, and anion vacancies' 0.6 eV; formation energies were 0.5 eV off for Schottky and Frenkel pairs, nearly all in halides, and a like calculation of neutral oxygen vacancies was 0.8 eV off."}}, "run_times": {"this_property": ["Our DFT code, r²SCAN single point, 2 runs (10 atoms): 9 s (36 k-points) and 20 s (150 k-points) on 4 vCPUs (AMD EPYC).", "Our DFT code, r²SCAN single point with band energies (10 atoms, 36 k-points, bands at 101 k-points): 8 s on 16 vCPUs (AMD EPYC).", "Our DFT code, r²SCAN single point with band energies, 2 runs (10 atoms, 36 k-points): 10 s (bands at 24 k-points) and 13 s (bands at 10 k-points) on 4 vCPUs (AMD EPYC).", "Our DFT code, HSE06 single point with band energies (10 atoms, 60 k-points, bands at 1 k-point): 2.0 min on 16 vCPUs (AMD EPYC).", "Our DFT code, r²SCAN single point with band energies (10 atoms, 80 k-points, bands at 4 k-points): 11 s on 4 vCPUs (AMD EPYC).", "Our DFT code, r²SCAN DFPT Γ-point phonons, permittivity and Born charges with their ground state (10 atoms, 60 k-points, further k-points of its own for the field's response): 32 s on 16 vCPUs (AMD EPYC).", "pydefect, finite-size charge corrections, 23 runs: 2 to 3 s each on 4 vCPUs (AMD EPYC), summing to 64 s.", "Its runs, timed or not, include those on the perfect crystal, and any on an element, but not those behind its hull of competing phases."]}}